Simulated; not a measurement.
{"formula": "UZrS3", "space_group": "Pnma", "property": "magnetic ground state among collinear orders", "method": {"name": "r²SCAN", "program": "dft", "known_error": "On compounds of Ce, Yb and the actinides in our tests, it told rightly whether a magnet has a net moment or is an antiferromagnet in 29 of 41, and gave moments to 30 of 43 that have no magnetic order. Its competing phases and elements may have used any of our builds. Put on one zero, their energies agreed within 0.13 meV per atom in nine of ten, but about one magnetic run in fifty ended in another state."}, "notes": ["The moments are spins alone, and a site's is that within a sphere whose radius is about 0.4 of its atom's shortest bond.", "The values with spin–orbit coupling rest on a further run, with no atom moved and the spins started along c. All the others leave it out. A small change in an actinide's spin doesn't show that the coupling matters little.", "A partly filled 5f shell has several states in r²SCAN, and a calculation can end in one that is up to 0.1 eV per atom above the lowest, with another gap and another ranking of the magnetic orders. In our tests, r²SCAN's volumes for metals with moments on uranium ran from 4% too small to 7% too large.", "The moments on uranium are the spins alone, without the orbital moment, which opposes the spin and is usually as large or larger. The real moments on uranium, and their order, may be quite different, and in many such metals they vanish.", "DFT can miss strong correlation in the 5f bands of uranium, so the real states at the Fermi level may be quite different.", "r²SCAN can give a metal moments that are too large, or that the real one lacks, and can choose the wrong order."], "caution": "Some of these results are doubtful; see the notes after them.", "values": {"magnetic_order": "antiferromagnetic", "kind_of_order_is_decided_in_this_method": true, "net_moment_μB_per_formula_unit": 0.0, "site_moments_μB": {"U": [2.4, -2.4, 2.37, -2.37], "Zr": [0.28, -0.28, 0.05, -0.05]}, "with_spin_orbit": {"sizes_of_spin_moments_μB": {"U": 2.22, "Zr": {"from": 0.01, "to": 0.25}}}, "without_it_on_the_same_k_points": {"sizes_of_spin_moments_μB": {"U": 2.39, "Zr": {"from": 0.05, "to": 0.28}}}, "list_of_orders": [{"order": "the ground state's order (spins opposed in none of the U–U pairs at 3.80 Å, half at 3.93 Å, half at 5.46 Å and all at 6.45 Å)", "energy_meV_per_magnetic_atom": -6.1}, {"order": "parallel spins on U with Zr opposed", "energy_meV_per_magnetic_atom": 0}, {"order": "spins opposed in none of the U–U pairs at 3.80 Å, none at 3.93 Å, none at 5.46 Å and all at 6.45 Å", "energy_meV_per_magnetic_atom": 12.8}, {"order": "spins opposed in none of the U–U pairs at 3.80 Å, all at 3.93 Å, all at 5.46 Å and none at 6.45 Å", "energy_meV_per_magnetic_atom": 14.4}]}, "structure": {"cell": {"a": 7.146, "b": 3.831, "c": 14.87}, "sites": [["U", "4c", 0.1236, 0.25, 0.1971], ["Zr", "4c", 0.2547, 0.25, 0.9544], ["S", "4c", 0.0092, 0.25, 0.4007], ["S", "4c", 0.1639, 0.25, 0.784], ["S", "4c", 0.3752, 0.25, 0.5596]], "relaxed_in": "r²SCAN", "starting_structure": "a calculated one from the Alexandria database"}, "ground_state": {"method": "r²SCAN", "program": "dft", "energy_above_hull_meV_per_atom": 59}, "notes_on_the_results": {"notes": ["By their coarse meshes of k-points, the list's energies can be several meV off.", "Spins are parallel out to 3.83 Å, and opposed in half of the U–U pairs at 3.90 Å and in half at 5.47 Å. The spins form (102) layers 1.4 to 2.4 Å apart, three up and three down. The pairs that S bridges at over 140° are U–S–Zr at 5.35 Å (158°) and 5.81 Å (155°), all opposed; and U–S–U at 5.47 Å (156°), half opposed.", "This is the lowest state found from 11 collinear starts. The list's distances and energies, per U, are from rougher runs with fewer k-points, on the structure relaxed from parallel spins. With the two compared states relaxed and with the full k-points, this state lies 13.8 meV per U below the state whose large U spins are parallel. The list leaves out further states, from +16.4 up.", "In its magnetic order, a distortion shifts atoms by up to 0.03 Å, which is averaged out in the structure that is given. Before that averaging, half of U has 8 S at 2.76 to 3.13 Å and half has 8 S at 2.77 to 3.14 Å.", "Spin–orbit coupling takes the ground state's density of states at the Fermi level from 0.38 to 0.46 per eV per atom."]}}